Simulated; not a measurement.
{"formula": "K2EuTa5O15", "space_group": "Pbam", "property": "magnetic ordering temperature, exchange couplings and magnons", "method": {"name": "r²SCAN+U (U = 5.4 eV on Eu) linear response, with a classical Monte Carlo", "program": "The DFT code and UppASD 6.0.2", "known_error": "Our tests had too few crystals with such spins to give its error."}, "notes": ["These values belong to the calculated collinear order, which may well not be the real one, and another order would have others.", "The spins are turned slightly, with all the electrons free to relax, and the energy is mapped on E = −Σ J e·e over pairs of unit vectors, so a positive J favours parallel spins.", "The response is on a k-mesh of 32 points, with 472 empty bands and a smearing of 0.05 eV.", "The Curie–Weiss temperature is much rougher than an ordering temperature, and can have the wrong sign where couplings compete.", "With the same couplings, quantum spins S would have mean-field and Curie–Weiss temperatures (S + 1)/S times as large as these classical ones.", "The model leaves out the spins' dipolar energy, which matters where they order at a few kelvin.", "With a U the couplings and magnons may still be too strong. Classical spins order too low, which can hide that in the temperature.", "The values leave out spin–orbit coupling.", "The remaining notes are on the crystal's structure and ground state.", "r²SCAN puts Eu's filled 4f levels too high, which narrows the gap of a compound of divalent Eu or closes it, and its volume can be 5% too small. It also binds trivalent Eu too weakly, by about 0.6 eV for each Eu atom beyond its usual error, in our test against measurement.", "Beside the open 4f shell of trivalent Ce, Eu or Yb, the gap in r²SCAN usually opens at the 4f levels, and was 4 to 8 times too narrow in our tests on five oxides.", "r²SCAN can choose the wrong magnetic order, or give one to a crystal that really has none."], "caution": "Some of these results are doubtful; see the notes after them.", "structure": {"cell": {"a": 12.507, "b": 12.631, "c": 3.907}, "sites": [["K", "4g", 0.1651, 0.3258, 0], ["Eu", "2a", 0, 0, 0], ["Ta", "2d", 0, 0.5, 0.5], ["Ta", "4h", 0.074, 0.788, 0.5], ["Ta", "4h", 0.2139, 0.0785, 0.5], ["O", "2c", 0, 0.5, 0], ["O", "4g", 0.0809, 0.8112, 0], ["O", "4g", 0.1921, 0.0729, 0], ["O", "4h", 0.0021, 0.6557, 0.5], ["O", "4h", 0.0686, 0.1479, 0.5], ["O", "4h", 0.1168, 0.947, 0.5], ["O", "4h", 0.1594, 0.4948, 0.5], ["O", "4h", 0.2153, 0.7161, 0.5]], "relaxed_in": "r²SCAN", "starting_structure": "a measured one from the Crystallography Open Database"}, "values": {"curie_temperature_K": null}, "ground_state": {"method": "r²SCAN", "program": "dft", "energy_above_hull_meV_per_atom": 0, "magnetic_order": "ferromagnetic", "kind_of_order_is_decided_in_this_method": false}, "notes_on_the_results": {"notes": ["None of the figures below is given as a value, since its Eu has the moment of the trivalent ion, whose real orbital moment cancels its spin, so that the real crystal may lack the model's spins on Eu.", "In this calculation it is an insulator. Its spins are Eu 6.00 μB, with what they induce around them.", "The chief couplings in meV, each with the first atom's number of such neighbours: Eu–Eu +0.07 (2 at 3.91 Å), −0.02 (2 at 7.81 Å).", "All of one atom's couplings add up to: Eu +0.10 meV. The model fades them out between 7 and 14 Å, and each sum is of the faded ones, though the chief couplings are given whole.", "Cooled in UppASD, the model ends in a spiral with a period of about 63 Å, under 0.01 meV per spin below this order. That gain is only 0.5% of the cooled state's energy. In that state the Eu–Eu pairs at 3.91 Å that are parallel in this order have a mean cosine of +0.92, and the Eu–Eu pairs at 7.81 Å that are parallel in this order have a mean cosine of +0.71. That is so near to this order that it counts as the same.", "In a classical Monte Carlo (UppASD) it orders at 0.02 K, against 0.38 K in mean field. The order's stiffness depends on distant couplings, which fade out of the model between 7 and 14 Å, so the Monte Carlo's figure is rough. The Curie–Weiss temperature is +0.38 K for these classical spins.", "Since this order isn't stable in the model, it has no magnons.", "In our tests this response put near neighbours' couplings up to about 4 meV too far in favour of the order that it started from. With couplings as weak as these, that can decide whether the order is stable, and raise its temperature and its magnons' energies and speeds.", "The remaining notes are on the crystal's structure and ground state.", "The crystal's relaxation began in space group P4/mbm with 46 atoms in the primitive cell, and didn't keep that symmetry.", "Its Eu has a moment of about 6 μB, which marks it as trivalent, or nearly so. The real trivalent ion has no moment in its ground state, since its orbital moment, which is left out here, cancels its spin. r²SCAN also puts its one empty majority-spin 4f level at or just above the Fermi level, which closes any real gap or makes it far too narrow.", "The magnetic order is undecided, since no other order was obtained on this structure."]}, "run_times": {"this_property": ["r²SCAN+U single point (46 atoms, 32 k-points, spin-polarised, light settings): 20 s on 16 vCPUs (AMD EPYC).", "r²SCAN+U single point with exchange couplings (46 atoms, 32 k-points, spin-polarised): 7.0 min on 32 vCPUs (AMD EPYC).", "UppASD, classical Heisenberg Monte Carlo temperature scan with the model's ground state (2 spins and 38 couplings per cell, supercells of some thousands of spins): 28 s on 16 vCPUs (AMD EPYC).", "Together these used 3.9 vCPU-hours."]}}